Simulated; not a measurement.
{"material": "amorphous Ta₃₇Hf₃₅Ge₂₂W₆ oxide", "nominal_atomic_percent": {"Ge": 6.78, "Hf": 10.79, "O": 69.18, "Ta": 11.4, "W": 1.85}, "how_its_cells_were_made": "The learned potential PET-MAD-S 1.6 cooled 6 melts of about 102 atoms (starting temperature 4300 to 4500 K) at 95 to 99 K/ps, with its pressure corrected to DFT's, to 45% of their starting temperature, and then to 300 K in a few ps. VASP, in r²SCAN+rVV10 without spin, then relaxed each glass's atoms and volume at 0 K. Springs kept the hot anions from pairing. So fast a quench leaves more disorder than a real glass has, and the composition may really crystallise or unmix.", "cell": "Number 3 of 6. One cell's values scatter about the glass's.", "atoms_in_the_cell": {"Ge": 7, "Hf": 11, "O": 72, "Ta": 12, "W": 2}, "structure": {"method": "A learned potential's quench, last relaxed in r²SCAN+rVV10 by our DFT code.", "cubic_cell_side_angstrom": 11.521, "positions_angstrom": {"Ge": [[4.39, 8.78, 8.05], [6.89, 11.24, 5.77], [8.16, 5.7, 2.44], [7.97, 2.55, 1.85], [3.08, 9.09, 3.02], [5.94, 9.0, 3.87], [1.64, 5.36, 3.46]], "Hf": [[1.13, 8.5, 6.17], [0.68, 9.83, 0.64], [1.92, 0.87, 1.99], [5.96, 5.96, 7.92], [3.08, 11.19, 10.04], [8.3, 8.89, 1.23], [10.51, 7.58, 8.29], [10.17, 10.29, 6.37], [8.7, 5.97, 10.6], [7.77, 8.9, 9.28], [4.85, 6.24, 2.3]], "O": [[4.74, 5.3, 6.24], [4.44, 3.07, 4.79], [8.99, 2.9, 8.18], [5.29, 7.68, 6.9], [11.23, 10.45, 10.37], [7.99, 4.11, 10.36], [10.38, 5.65, 0.03], [3.7, 0.46, 4.9], [2.94, 8.0, 7.01], [3.55, 3.02, 10.81], [4.42, 7.65, 9.41], [6.38, 2.49, 2.59], [10.17, 1.67, 10.2], [0.93, 10.61, 5.88], [11.38, 0.19, 1.59], [1.93, 2.27, 6.3], [0.18, 6.81, 6.75], [6.65, 9.55, 5.34], [5.88, 0.35, 7.03], [9.83, 5.51, 8.86], [10.23, 9.6, 1.51], [8.55, 11.4, 6.13], [9.16, 6.72, 6.77], [2.54, 8.41, 4.56], [3.88, 1.17, 2.32], [1.15, 4.46, 10.78], [8.26, 6.77, 1.01], [1.82, 3.83, 4.28], [8.16, 10.7, 2.24], [9.4, 7.87, 10.08], [0.46, 7.07, 9.6], [4.59, 9.97, 3.28], [5.35, 7.01, 0.47], [1.15, 1.07, 3.85], [9.12, 6.41, 3.71], [9.1, 9.22, 7.8], [2.69, 9.31, 10.98], [3.39, 10.18, 8.32], [1.41, 0.91, 9.24], [10.27, 10.93, 4.2], [7.48, 9.47, 11.14], [6.27, 2.25, 9.29], [0.1, 9.2, 7.73], [10.16, 4.62, 5.77], [10.61, 8.55, 5.28], [2.34, 5.65, 6.03], [8.72, 4.13, 1.9], [0.4, 6.37, 4.12], [9.2, 1.56, 2.68], [3.48, 7.9, 1.81], [1.86, 10.16, 2.38], [5.12, 7.46, 4.22], [7.74, 0.29, 9.39], [7.93, 1.89, 0.24], [4.11, 1.17, 8.84], [7.3, 4.81, 7.09], [2.74, 6.22, 11.21], [10.66, 0.25, 7.77], [3.31, 5.98, 3.77], [5.26, 4.78, 9.28], [1.36, 5.33, 1.74], [4.01, 4.63, 1.56], [4.99, 11.08, 10.53], [6.93, 8.4, 2.6], [7.2, 6.96, 9.18], [6.02, 9.68, 8.48], [6.4, 0.56, 4.33], [6.53, 5.45, 2.91], [1.94, 0.05, 0.16], [3.38, 3.62, 7.77], [1.65, 2.69, 1.41], [0.69, 7.89, 0.76]], "Ta": [[4.42, 3.08, 9.2], [1.96, 0.64, 5.41], [2.48, 4.08, 0.55], [5.03, 1.66, 3.69], [3.83, 6.86, 5.61], [5.9, 0.18, 8.95], [0.57, 6.28, 11.24], [9.13, 4.62, 7.34], [10.32, 6.56, 5.21], [8.19, 2.3, 9.88], [3.78, 7.71, 11.23], [3.01, 3.87, 5.86]], "W": [[9.83, 11.34, 2.57], [11.24, 0.45, 9.42]]}}, "density": {"method": "The volume that VASP's r²SCAN+rVV10 gave after the learned potential's quench.", "known_error": "It was 4% from the measured density (root mean square) in 45 oxide glasses and dense films.", "g_per_cm3": 6.69}, "thermal_conductivity": {"method": "Calculated by the harmonic theory of Allen and Feldman, in r²SCAN+rVV10 without spin, by our plane-wave PAW DFT code. That relaxed the cell's atoms again at its volume, to 0.003 eV/Å, and found its force constants by perturbation theory, at 500 eV and Γ. They were interpolated to 4×4×4 wavevectors, with the long-ranged forces of the Born charges. A mode's diffusivity sums its couplings to the others by the heat flux, and we gave that sum's delta function a Gaussian's standard deviation of 1.1 meV, which is four spacings of the lower half of the modes. The modes have Bose–Einstein statistics, and the structure is frozen at every temperature. Anharmonicity, the long free paths of sound waves, any electrons' heat and a film's interfaces are left out.", "known_error": "It usually reads low, and it failed its check on films. For about 55 bulk oxide glasses at room temperature, it gave a median 0.8 of the measured value, and 0.65 to 1.1 for eight in ten. About a quarter of those were measured as diffusivities, which we multiplied by our own heat capacities. For 19 oxide and nitride films the median was 0.8 too, but that range was 0.5 to 1.6, and it predicted the changes between one laboratory's films no better than assuming none. In–Zn and In–Ga–Zn oxides read 0.45 to 0.75, and no oxide of Hf or Zr could be checked. Other temperatures are nearly unchecked, and the cold values can be much lower still, as Si₃N₄'s was at 100 K.", "at_300_k_w_per_m_k": 0.561, "along_x_y_and_z_at_300_k_w_per_m_k": [0.544, 0.55, 0.589], "by_temperature_w_per_m_k": {"100 K": 0.314, "150 K": 0.407, "200 K": 0.473, "250 K": 0.523, "300 K": 0.561, "400 K": 0.612, "500 K": 0.642, "600 K": 0.661}}, "dielectric_response": {"method": "Perturbation theory in r²SCAN+rVV10 by our DFT code, on a shifted 2×2×2 mesh, with the ions' part from the harmonic modes at Γ. One soft mode can dominate that part in a cell.", "known_error": "These weren't themselves checked against measurements. In 356 oxide cells both constants were a median 2% above those of a method in VASP, whose static constant erred by about 25% against measured oxides. That one was 1.6 to 1.8 times too high for five of nine films with much La or Zr, and only 0.4 to 0.6 of the four highest measured constants, those of Nb₂O₅, SrTa₂O₆, LaLuO₃ and a bismuth borate.", "electronic_dielectric_constant": 3.63, "static_dielectric_constant": 12.7, "mean_born_charges_e": {"Ge": 3.84, "Hf": 5.01, "O": -2.2, "Ta": 5.59, "W": 4.8}}, "run_times": ["r²SCAN+rVV10 relaxation, perturbation theory with a field and Allen–Feldman sums in our DFT code (104 atoms): 811 s on 16 vCPUs (AMD EPYC)."]}